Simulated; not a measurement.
{"material": "amorphous Hf₀.₅Pr₀.₅O₁.₂₇N₀.₃₂ on GaN", "family": "amorphous insulators on GaN and silicon carbide", "design": {"channel": "GaN", "host": "Hf", "guest": "Pr", "share": 0.5, "nitrogen": 0.2}, "what": "one cell of amorphous Hf₀.₅Pr₀.₅O₁.₂₇N₀.₃₂", "formula": "Hf19Pr19N13O47", "method": "Quenched from the melt with the learned potential PET-MAD, which also gave the vibrations, and relaxed with its cell in r²SCAN (our DFT code). The gap with vibrations is from one snapshot, so its difference from the gap at rest is noisy. A gap is at Γ. It passes over one filled level for every 20 anions, and up to as many empty ones that are spread over fewer than ten atoms. The optical permittivity is from r²SCAN in VASP.", "check_against_measurements": {"summary": "Barriers for holes were compared with 18 photoemission values from three groups, mostly of simple oxides on GaN. A change of insulator within one group's values was 0.63 eV off, against 1.03 eV for predicting no change, but among the metal oxides alone it was hardly better than predicting no change. Barriers for electrons failed the same check (1.6 eV off, no better than no change), and oxynitrides, the interface's own dipole and the other properties are unchecked.", "properties": {"barrier for holes": {"bar": "missed, with an error in a change of 0.63 eV, where 0.5 was allowed and predicting no change gives 1.03", "least_change_taken_as_resolved": "0.65 eV"}}, "failed": {"barrier for electrons": "an error in a change of 1.63 eV, against a bar of 0.50 and 1.60 for predicting no change"}}, "known_limit": "Against 12 measured cases on GaN and SiC, ten of this method's conduction edges were within about 0.8 eV, as often high as low. MgO's was about 3 eV too low, and that of an oxide of Al and Ti 1.5 eV too high. So a change in the barrier for electrons between insulators was no better than predicting none. Where our DFT code holds a lanthanide's 4f shell in the core, it uses pslibrary's PAW files with an added f projector. That projector was set by agreement with VASP, so a repeat in VASP isn't wholly independent.", "caveats": ["The learned potential treated Pr as La. DFT has Pr with its 4f shell in the core, so the edges leave out any 4f levels.", "By our own rule, a cell is partly crystallised if its cations' strongest Bragg peak is over half a perfect crystal's. Glassy ones have 0.15 to 0.4 of it, and some lie between.", "The hybrid's gaps of these glasses can miss those of real films by about 2 eV either way. Silica's is 9.9 eV against a measured 8.9 (Afanas'ev and Stesmans, 2000), and MgO's barriers on GaN are 2.3 eV for holes and 0.1 for electrons, against a measured 1.2 and 2.8 (Supardan and colleagues, 2019)."], "quench_ps": 14.4, "partly_crystallised": false, "density_g_cm3": 7.795, "optical_permittivity_zz": 4.695, "gap_ev": {"r2scan": 2.863, "hse06": 3.678, "dielectric_dependent_pbe0": 4.127, "dielectric_dependent_pbe0_with_vibrations": 3.914}, "cations": {"Hf": {"anions_around": 6.105, "median_bond_angstrom": 2.144}, "Pr": {"anions_around": 6.368, "median_bond_angstrom": 2.455}}, "largest_force_left_ev_angstrom": 0.069, "structure_from_learned_potential": {"lattice_angstrom": [[11.457, 0.0, 0.0], [0.0, 11.457, 0.0], [0.0, 0.0, 11.457]], "sites_fractional": [["O", 0.3661, 0.0223, 0.8312], ["O", 0.1016, 0.0697, 0.5605], ["O", 0.6134, 0.5825, 0.4373], ["N", 0.2708, 0.5662, 0.9505], ["Hf", 0.163, 0.2386, 0.5871], ["Pr", 0.8195, 0.6377, 0.9148], ["O", 0.2296, 0.4901, 0.3809], ["Hf", 0.9491, 0.1676, 0.1851], ["Pr", 0.2522, 0.3621, 0.8722], ["O", 0.6662, 0.4982, 0.9411], ["O", 0.4594, 0.7496, 0.88], ["Hf", 0.7155, 0.1909, 0.6008], ["O", 0.8019, 0.4917, 0.7568], ["O", 0.8947, 0.8841, 0.4292], ["O", 0.0465, 0.4479, 0.8933], ["Hf", 0.8093, 0.9274, 0.7771], ["Pr", 0.9463, 0.3502, 0.7388], ["O", 0.9135, 0.06, 0.8456], ["Hf", 0.7864, 0.1412, 0.9434], ["Pr", 0.6917, 0.074, 0.262], ["N", 0.7301, 0.3413, 0.4999], ["O", 0.7961, 0.6992, 0.5688], ["Pr", 0.2314, 0.1166, 0.1149], ["N", 0.1953, 0.4226, 0.6547], ["Pr", 0.4192, 0.4063, 0.6129], ["Hf", 0.9548, 0.7532, 0.5289], ["Pr", 0.6928, 0.6816, 0.2421], ["O", 0.4809, 0.372, 0.4096], ["Hf", 0.7152, 0.3875, 0.0862], ["O", 0.6096, 0.0982, 0.4773], ["O", 0.7717, 0.2508, 0.7714], ["Pr", 0.422, 0.169, 0.3881], ["O", 0.694, 0.78, 0.7947], ["Hf", 0.7571, 0.5198, 0.5547], ["Hf", 0.2113, 0.6424, 0.0936], ["Pr", 0.134, 0.6453, 0.8124], ["Pr", 0.2912, 0.8142, 0.5494], ["N", 0.6468, 0.2675, 0.9689], ["Hf", 0.6435, 0.4119, 0.3445], ["N", 0.4634, 0.9251, 0.032], ["O", 0.7064, 0.2837, 0.2353], ["Pr", 0.4564, 0.0569, 0.6592], ["Pr", 0.1009, 0.0066, 0.7737], ["Hf", 0.5964, 0.8499, 0.9417], ["Pr", 0.4101, 0.5793, 0.362], ["O", 0.9741, 0.8828, 0.6509], ["O", 0.8597, 0.5084, 0.0913], ["O", 0.1247, 0.2144, 0.7584], ["O", 0.3382, 0.2409, 0.9952], ["O", 0.3651, 0.9947, 0.4828], ["O", 0.1646, 0.9782, 0.9614], ["N", 0.6762, 0.006, 0.883], ["N", 0.8102, 0.5076, 0.3584], ["O", 0.9087, 0.2138, 0.5812], ["O", 0.3784, 0.6207, 0.5775], ["Pr", 0.4791, 0.5628, 0.0077], ["Hf", 0.1152, 0.5074, 0.5209], ["O", 0.0599, 0.0361, 0.1848], ["O", 0.2333, 0.819, 0.7793], ["Pr", 0.4115, 0.8798, 0.2282], ["O", 0.8873, 0.7218, 0.1991], ["N", 0.8873, 0.1431, 0.3576], ["N", 0.6019, 0.4943, 0.1849], ["O", 0.9086, 0.8234, 0.8858], ["Pr", 0.5278, 0.6747, 0.7032], ["O", 0.9383, 0.4728, 0.5643], ["O", 0.6124, 0.8676, 0.3028], ["O", 0.0244, 0.6417, 0.4002], ["O", 0.5047, 0.8523, 0.6161], ["O", 0.1044, 0.675, 0.6036], ["O", 0.9631, 0.358, 0.2536], ["O", 0.6659, 0.7271, 0.0412], ["O", 0.4802, 0.0891, 0.2095], ["N", 0.7797, 0.0142, 0.6156], ["O", 0.2518, 0.8166, 0.0923], ["O", 0.8776, 0.2848, 0.0306], ["Hf", 0.6427, 0.3779, 0.8088], ["Hf", 0.9327, 0.0418, 0.5093], ["O", 0.26, 0.2277, 0.2903], ["N", 0.1073, 0.2707, 0.11], ["O", 0.5643, 0.2413, 0.6877], ["N", 0.8245, 0.064, 0.1046], ["Hf", 0.1508, 0.3581, 0.2862], ["O", 0.6095, 0.4917, 0.6588], ["Hf", 0.9432, 0.571, 0.263], ["Hf", 0.8991, 0.3196, 0.4232], ["Pr", 0.4967, 0.127, 0.9835], ["Hf", 0.3177, 0.8776, 0.9299], ["N", 0.083, 0.3291, 0.4501], ["O", 0.0642, 0.6909, 0.0019], ["O", 0.3289, 0.7633, 0.3699], ["O", 0.3774, 0.6327, 0.1681], ["Hf", 0.0071, 0.4038, 0.0553], ["O", 0.4613, 0.4242, 0.824], ["O", 0.103, 0.516, 0.1761], ["Pr", 0.6687, 0.8799, 0.5009], ["Pr", 0.9906, 0.8784, 0.0707], ["O", 0.3335, 0.218, 0.5822]]}, "structure_after_r2scan": {"lattice_angstrom": [[11.909, 0.048, -0.124], [0.048, 11.13, 0.192], [-0.124, 0.192, 11.259]], "sites_fractional": [["O", 0.4123, 0.0064, 0.8271], ["O", 0.1052, 0.0631, 0.5744], ["O", 0.618, 0.5924, 0.4288], ["N", 0.2489, 0.5734, 0.9388], ["Hf", 0.1582, 0.2395, 0.5907], ["Pr", 0.8111, 0.6233, 0.8997], ["O", 0.2357, 0.4803, 0.3996], ["Hf", 0.9382, 0.1612, 0.1787], ["Pr", 0.2204, 0.365, 0.8834], ["O", 0.6495, 0.5056, 0.9373], ["O", 0.4749, 0.7283, 0.8995], ["Hf", 0.7162, 0.1841, 0.6053], ["O", 0.7838, 0.4842, 0.7487], ["O", 0.9431, 0.88, 0.4245], ["O", 0.004, 0.4841, 0.889], ["Hf", 0.8186, 0.9155, 0.7715], ["Pr", 0.9407, 0.3568, 0.73], ["O", 0.9162, 0.0389, 0.8647], ["Hf", 0.7805, 0.1383, 0.9385], ["Pr", 0.6867, 0.0794, 0.2661], ["N", 0.7407, 0.3443, 0.5113], ["O", 0.7955, 0.7129, 0.5565], ["Pr", 0.2206, 0.1247, 0.1111], ["N", 0.195, 0.4135, 0.6639], ["Pr", 0.4089, 0.4027, 0.6216], ["Hf", 0.9631, 0.7431, 0.5348], ["Pr", 0.6956, 0.6873, 0.2355], ["O", 0.4912, 0.3723, 0.4226], ["Hf", 0.7084, 0.3947, 0.0873], ["O", 0.604, 0.098, 0.4861], ["O", 0.774, 0.2476, 0.7726], ["Pr", 0.4118, 0.1855, 0.375], ["O", 0.6923, 0.7758, 0.779], ["Hf", 0.7556, 0.5315, 0.5588], ["Hf", 0.2126, 0.639, 0.0955], ["Pr", 0.1101, 0.6783, 0.8211], ["Pr", 0.2959, 0.809, 0.5366], ["N", 0.648, 0.268, 0.971], ["Hf", 0.6446, 0.4184, 0.3536], ["N", 0.4917, 0.9233, 0.0398], ["O", 0.7127, 0.2933, 0.2458], ["Pr", 0.4556, 0.0583, 0.6423], ["Pr", 0.1002, 0.0031, 0.7886], ["Hf", 0.6092, 0.8513, 0.9379], ["Pr", 0.4088, 0.5676, 0.352], ["O", 0.9752, 0.8761, 0.6616], ["O", 0.8438, 0.5189, 0.0954], ["O", 0.1092, 0.2133, 0.7644], ["O", 0.3367, 0.2406, 0.9873], ["O", 0.3718, 0.9927, 0.4431], ["O", 0.2155, 0.9847, 0.961], ["N", 0.6865, 0.0037, 0.8694], ["N", 0.8128, 0.5084, 0.3638], ["O", 0.9116, 0.2097, 0.5799], ["O", 0.3772, 0.6123, 0.5736], ["Pr", 0.4533, 0.5329, 0.007], ["Hf", 0.1228, 0.5163, 0.5312], ["O", 0.0459, 0.033, 0.1534], ["O", 0.2441, 0.83, 0.778], ["Pr", 0.429, 0.8982, 0.2402], ["O", 0.8831, 0.7349, 0.219], ["N", 0.8852, 0.1349, 0.355], ["N", 0.5941, 0.5019, 0.1863], ["O", 0.9193, 0.7915, 0.8694], ["Pr", 0.516, 0.6669, 0.7137], ["O", 0.9483, 0.5272, 0.5961], ["O", 0.6196, 0.8709, 0.3092], ["O", 0.0329, 0.6379, 0.4007], ["O", 0.4923, 0.8486, 0.6107], ["O", 0.1246, 0.6904, 0.6008], ["O", 0.9672, 0.349, 0.2466], ["O", 0.722, 0.7641, 0.0372], ["O", 0.4854, 0.1099, 0.2067], ["N", 0.7883, 0.0049, 0.6072], ["O", 0.3184, 0.779, 0.095], ["O", 0.871, 0.2874, 0.0319], ["Hf", 0.6388, 0.3774, 0.8034], ["Hf", 0.9409, 0.0318, 0.515], ["O", 0.2373, 0.2256, 0.2962], ["N", 0.1116, 0.2906, 0.0763], ["O", 0.5661, 0.2373, 0.6911], ["N", 0.8115, 0.0611, 0.11], ["Hf", 0.1474, 0.3725, 0.2882], ["O", 0.6012, 0.4956, 0.6505], ["Hf", 0.9405, 0.5782, 0.2699], ["Hf", 0.8943, 0.311, 0.4154], ["Pr", 0.4957, 0.1305, 0.9786], ["Hf", 0.342, 0.8696, 0.93], ["N", 0.0676, 0.3446, 0.4568], ["O", 0.0827, 0.7363, 0.027], ["O", 0.3364, 0.7542, 0.3526], ["O", 0.3262, 0.5157, 0.1738], ["Hf", 0.9917, 0.4133, 0.0545], ["O", 0.4596, 0.4294, 0.8223], ["O", 0.0844, 0.5247, 0.176], ["Pr", 0.6594, 0.8684, 0.5131], ["Pr", 0.9379, 0.8736, 0.0716], ["O", 0.3236, 0.2122, 0.5769]]}, "run_times": ["r²SCAN and HSE06 on the channel's crystal in our DFT code (4 atoms): 11 s on 16 vCPUs (Intel Xeon).", "melt, quench and vibrations of the glass with PET-MAD, 6 runs (98 atoms): 1,657 to 2,570 s each on 4 vCPUs (AMD EPYC).", "r²SCAN relaxation of the glass in our DFT code, 6 runs (98 atoms): 226 to 1,152 s each on 16 vCPUs (Intel Xeon).", "levels of the glass in our DFT code, once with HSE06 and twice with dielectric-dependent PBE0, 6 runs (98 atoms): 618 to 1,307 s each on 16 vCPUs (Intel Xeon).", "melt and quench of the insulator on the channel with PET-MAD, 10 runs (280 atoms): 1,092 to 2,115 s each on 16 vCPUs (AMD EPYC).", "r²SCAN relaxation of the stack in our DFT code, 10 runs (370 atoms): 598 to 1,715 s each on 16 vCPUs (Intel Xeon)."]}